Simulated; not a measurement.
{"reaction": "[AsO(OH)₃] + 2 e⁻ ⇌ [AsO₂(OH)]²⁻ + H₂O", "what": "Reduction of As(V) with only water's ligands, at a net charge of 0, to As(III), with no proton", "about": "An equilibrium in water at 25 °C and infinite dilution, of the sort that decides what wet etches, cleans and polishes dissolve and keep in solution. A complex here has one central atom, and is given in its lowest form found, with whatever number of bound waters that has. Ions and ligands are crossed to fill series, so many of these species would really precipitate, polymerise or react further, or form too slowly to be seen, and none of that is considered.", "series": ["Reduction of M(V) with only water's ligands, at a net charge of 0, to M(III), with no proton", "Reduction of As(V) with only water's ligands, at a net charge of q, to As(III), with no proton"], "method": {"solvent": "There are two models of the water, both inside a continuum. The fuller one gives each solute 12 explicit outer waters, beyond any that are bound to its centre. The other has no outer waters. The continuum has no hydrogen bonds, and hydrates small or highly charged ions too weakly, so without outer waters a reaction that neutralises charge is often too favourable by many powers of ten.", "structures": "The learned potential OrbMol-v2, with a cheap continuum and corrections from DFT, searched the number of bound waters, the donors, the protons' places, the shape and the conformation. The lowest forms were then relaxed in B3LYP-D4 by PySCF, in C-PCM water with SMD's radii, with def2-SVP on H to F, def2-TZVP on heavier atoms (less the main groups' f functions), and diffuse functions on N, chalcogens and halogens. They were ranked by their free energy in ωB97M-V, the main method, less 8 kJ/mol for each bound water, which is our estimate of its gain from outer waters. The lowest was given outer waters, as were any close second and any likely form with one or two more bound waters, which may last only among outer ones. The lowest of those was then taken, by that method and the potential's vibrations, or by DFT's own where those were in doubt. It's used in every method. The model with no outer waters uses the form from which that cluster was begun, which needn't be its own lowest. Except under its clusters, a species is described below as it is with no outer waters.", "outer_waters": "The learned potential searched about 250 arrangements of the outer waters on that form, and B3LYP-D4 relaxed the whole of the likeliest cluster in which the solute keeps its protons and ligands. Its vibrations are from one-sided differences of DFT's forces, less the potential's estimate of their anharmonic error. A solute X has the chemical potential of X(H₂O)₁₂, less that of (H₂O)₁₂ at a twelfth of the liquid's concentration. One minimum so stands for the liquid's many arrangements. Bound waters may come off as it relaxes, which leaves more than 12 outer ones, and those further ones are subtracted at water's own chemical potential. The solute's conformation isn't searched again among the waters, so it may keep an inner hydrogen bond that they would really open. A free ligand, or an ion with only water's ligands, usually has the mean of two or three independent searches. Any CCSD(T) value with outer waters is ωB97M-V's, plus what CCSD(T) changes in the reaction without them, in which each proton is for this counted as H₃O⁺ less H₂O. There is none if a species has another form among the waters.", "free_energies": "All methods share the terms for nuclear motion: a rigid rotor with B3LYP-D4's unscaled harmonic vibrations, from differences of its forces, with Grimme's free-rotor entropy for modes under about 100 cm⁻¹. Small imaginary wavenumbers, which waters' nearly free turns often give, count as real. The terms include the spin's multiplicity and the symmetry number, which for a complex and its clusters is that of its donors on the nearest ideal polyhedron, halved if it's chiral and its ligand isn't. A linear complex has the whole molecule's, if that is larger. Other forms, conformers and orbital degeneracy aren't counted. Solutes are at 1 mol/L, and water is the pure liquid.", "energies": "Final energies are single points by PySCF, in the def2-TZVPD basis with density fitting, in SMD's continuum of water at 25 °C, with SMD18's radii for Br and I and at least 2 Å for each metal. Elements past Kr have def2's scalar-relativistic core potentials, and there is no other relativity, no spin–orbit coupling and no counterpoise correction. The second continuum is C-PCM, with 1.2 times the van der Waals radii (1.32 Å for H, and at least 2.4 Å for metals) and no surface tensions. The values in a vacuum are on the same structures. There most ions with two or more negative charges don't bind their last electrons, which only the basis holds in. CCSD(T) is a composite estimate of its basis limit in a vacuum, with ωB97M-V's solvation energy added: Hartree–Fock in quadruple zeta, MP2's correlation extrapolated from triple and quadruple zeta (both by PySCF), and Psi4's DLPNO-CCSD(T) less its local MP2 in triple zeta, with its normal cut-offs, but for a tight one on pairs and looser ones on triples. The bases are jun-cc-pV(n+d)Z for H, B to F and Al to Cl, cc-pwCVnZ for the d block, and aug-cc-pwCVnZ less its highest diffuse shell for the heavier p block, with core potentials from Cu on. The d block's outer cores and the heavier p block's d shells are correlated, and other cores are frozen. On 14 small reactions of ours, the local approximation was 0.014 eV (0.6% of their mean size) from canonical CCSD(T) on average, and at most 0.04 eV (3%), and bound every complex a little too weakly.", "water": "With outer waters, a water molecule's chemical potential is the step from (H₂O)₁₂ to (H₂O)₁₃, by the means of about 16 searches of each. Without them, it's that of one molecule in the continuum, at 55.34 mol/L.", "protons": "With outer waters, the proton's chemical potential is calculated, as the step from (H₂O)₁₂ to H⁺(H₂O)₁₂. Without them it isn't calculated: its hydration free energy is −1112.5 kJ/mol, which Tissandier and colleagues derived from measurements (as given by Kelly, Cramer and Truhlar, J. Phys. Chem. B 111, 408).", "electrons": "The electron is at the standard hydrogen electrode, with H₂ gas at 1 bar calculated in the same method.", "properties": "Charges, spins and Wiberg's bond orders are of ωB97M-V's orbitals in SMD, in intrinsic atomic orbitals that are built on the free atoms' Hartree–Fock orbitals. The frontier levels are that calculation's too, where the lowest empty one is often a diffuse state, and the dipole is about the centre of mass.", "tests": "Of 464 species that were searched again with twice the starts, 13 came out over 14 kJ/mol lower with outer waters, which is 2.5 powers of ten in a constant, and 13 as much higher. The largest fall was 25 kJ/mol. Of 925 searches of outer waters on ions that had several, 1 ended over 25 kJ/mol above their middle one, or the lower of two. Such a stray is left out, but wouldn't be noticed in a complex with a ligand, which nearly always has only one. In 189 reactions with no outer waters, ωB97M-V/def2-QZVPPD was 2.9 kJ/mol from the main method on average (4.2% of their free energies' mean size). In 189 reactions with no outer waters, ωB97M-V by Psi4 was 0.9 kJ/mol from the main method on average (1.3% of their free energies' mean size).", "runs": "The runs below include those on rival forms, whose warnings needn't apply to the forms that are used."}, "results": [{"model": "with 12 outer waters", "equation": "[AsO(OH)₃] + 2 e⁻ ⇌ [AsO₂(OH)]²⁻ + H₂O", "known_error": "Against 76 potentials that were measured, or follow from measured constants, ωB97M-V's values with 12 outer waters were 0.20 V off on average (34% of their mean size), with a mean error of +0.12. The other methods' average misses were: PBE0-D3(BJ) 0.19, r²SCAN-D4 0.31, CCSD(T) 0.08 (on 12). Between like-charged cases that differ only in the ion or the ligand, the 104 changes were off by 35% of their measured mean size, and 96% of the 83 of 0.2 V or more had the right sign. Within one oxidation state, the 46 changes were off by 14% of their measured mean size, and 100% of the 35 of 0.2 V or more had the right sign. The check of ωB97M-V, whose marks were 0.3 V, 50% and 85%, was passed. For the 2 with this case's charges, the mean error was −0.18. For the 4 with this ion, the mean error was −0.14. For the 47 with only water's ligands, the mean error was +0.14, with a standard deviation of 0.27.", "scatter": "Independent searches of one solute's outer waters scatter by about 6 kJ/mol, which here is a standard deviation of about 0.03 in the value.", "standard potential against the hydrogen electrode, in V": {"ωB97M-V": -0.25, "PBE0-D3(BJ)": -0.17, "r²SCAN-D4": -0.18, "CCSD(T)": -0.21}, "agreement": "The 4 methods agree in sign, and span 0.08, or 32% of ωB97M-V's value. They share the structures and the model of the water, whose errors aren't in that spread."}, {"model": "with no outer waters", "equation": "[AsO(OH)₃] + 2 e⁻ ⇌ [AsO₂(OH)]²⁻ + H₂O", "known_error": "Against 76 potentials that were measured, or follow from measured constants, ωB97M-V's values with no outer waters were 0.47 V off on average (83% of their mean size), with a mean error of +0.43. The other methods' average misses were: PBE0-D3(BJ) 0.36, r²SCAN-D4 0.27, LC-ωPBE-D3(BJ) 0.44, CCSD(T) 0.29 (on 12). Between like-charged cases that differ only in the ion or the ligand, the 104 changes were off by 29% of their measured mean size, and 99% of the 83 of 0.2 V or more had the right sign. Within one oxidation state, the 46 changes were off by 18% of their measured mean size, and 100% of the 35 of 0.2 V or more had the right sign. The check of ωB97M-V, whose marks were 0.3 V, 50% and 85%, was missed. For the 2 with this case's charges, the mean error was −0.12. For the 4 with this ion, the mean error was −0.11. For the 47 with only water's ligands, the mean error was +0.43, with a standard deviation of 0.37.", "standard potential against the hydrogen electrode, in V": {"ωB97M-V": -0.4, "PBE0-D3(BJ)": -0.56, "r²SCAN-D4": -0.55, "LC-ωPBE-D3(BJ)": -0.63, "CCSD(T)": -0.46}, "agreement": "The 5 methods agree in sign, and span 0.23, or 58% of ωB97M-V's value. They share the structures and the model of the water, whose errors aren't in that spread.", "in_another_continuum": {"ωB97M-V in C-PCM": -0.54}}], "free_energy's_parts_kJ_per_mol, with H₂ as the reductant": {"ωB97M-V energy in a vacuum": 3288.7, "ωB97M-V SMD solvation": -914.0, "the protons' cited hydration": -2225.1, "B3LYP-D4 nuclear motion, with spin and symmetry": -72.0, "total with no outer waters": 77.7, "ωB97M-V change to the model with outer waters": -29.2, "total with 12 outer waters": 48.5}, "species": [{"species": "[AsO(OH)₃]", "spin": "singlet", "coordination_number": 4, "shape": "tetrahedral", "bonds_to_the_centre": [{"donor": "O", "B3LYP-D4_lengths_Å": [1.629], "ωB97M-V_bond_orders": [1.24]}, {"donor": "OH", "B3LYP-D4_lengths_Å": [1.749, 1.75, 1.75], "ωB97M-V_bond_orders": [0.77, 0.77, 0.77]}], "ωB97M-V_charges_e": {"As": 2.2, "OH, on average": -0.39, "O": -1.03}, "most_positive_proton": {"on": "O", "ωB97M-V_charge_e": 0.436, "B3LYP-D4_bond_length_Å": 0.976}, "ωB97M-V_levels_eV": {"highest filled": -11.363, "lowest empty": 0.461}, "ωB97M-V_dipole_D": 10.9, "ωB97M-V_SMD_solvation_energy_kJ_per_mol": -147.3, "CCSD_T1_diagnostic": 0.015, "B3LYP-D4_zero_point_energy_kJ_per_mol": 114.4, "symmetry_number": 3, "searched": {"relaxations by the learned potential": 264, "constitutions ranked by DFT": 10, "forms that DFT began to relax": 8}, "other_forms": [{"form": "[As(OH)₅]", "spin": "singlet", "shape": "trigonal bipyramidal", "donors": {"OH": 5}, "free_energy_above_it_with_no_outer_waters_kJ_per_mol": {"ωB97M-V": 17.1, "PBE0-D3(BJ)": 18.9, "r²SCAN-D4": 11.0, "LC-ωPBE-D3(BJ)": 19.2}}], "B3LYP-D4_harmonic_wavenumbers_cm⁻¹": "142 164 179 254 261 273 284 291 681 696 699 940 1015 1023 1077 3710 3716 3721", "B3LYP-D4_atoms_Å": "As 0.000 0.000 0.000; O 0.100 1.247 -1.224; O -1.398 0.104 0.829; O 1.386 0.185 1.053; O 0.155 -1.543 -0.810; H 0.967 1.240 -1.673; H 2.226 0.049 0.575; H 0.997 -1.606 -1.300", "forms_compared_with_outer_waters": {"about": "Each is from its own search, and as DFT left it. Their free energies are by ωB97M-V and the learned potential's vibrations, and are unsure by about 10 kJ/mol. ", "forms": [{"form": "[AsO(OH)₃]", "spin": "singlet", "shape": "tetrahedral", "donors": {"OH": 3, "O": 1}, "free_energy_kJ_per_mol": 0}, {"form": "[As(OH)₅]", "spin": "singlet", "shape": "trigonal bipyramidal", "donors": {"OH": 5}, "free_energy_kJ_per_mol": 32}]}, "its_clusters_with_outer_waters": [{"hydrogen_bonds_given_to_the_outer_waters": 3, "hydrogen_bonds_taken_from_them": 4, "ωB97M-V_charge_on_them_e": 0.11, "B3LYP-D4_bonds_to_the_centre_Å": {"O": [1.647], "OH": [1.73, 1.735, 1.736]}, "ωB97M-V_chemical_potential_less_that_with_no_outer_waters_kJ_per_mol": -12.7}, {"hydrogen_bonds_given_to_the_outer_waters": 3, "hydrogen_bonds_taken_from_them": 3, "ωB97M-V_charge_on_them_e": 0.18, "B3LYP-D4_bonds_to_the_centre_Å": {"O": [1.653], "OH": [1.729, 1.73, 1.734]}, "ωB97M-V_chemical_potential_less_that_with_no_outer_waters_kJ_per_mol": -20.0}], "the_first_cluster's_B3LYP-D4_atoms_Å": "As 0.000 0.000 0.000; O 0.355 1.295 -1.090; O -1.383 0.361 0.818; O 1.363 -0.203 1.055; O -0.186 -1.459 -0.921; H 1.323 1.399 -1.383; H 2.220 -0.224 0.524; H 0.724 -1.778 -1.285; O 3.509 -0.209 -0.512; H 4.410 -0.202 -0.157; H 3.402 0.615 -1.046; O 2.092 -2.182 -1.892; H 1.995 -1.888 -2.832; H 2.715 -1.548 -1.473; O 1.875 4.419 -1.456; H 0.895 4.377 -1.610; H 2.186 5.156 -2.002; O 1.870 1.368 -4.565; H 2.326 1.654 -5.371; H 1.802 0.378 -4.619; O -1.156 -1.019 -3.623; H -1.164 -0.040 -3.704; H -0.974 -1.173 -2.674; O 1.475 -1.301 -4.406; H 0.501 -1.286 -4.233; H 1.621 -1.902 -5.174; O -2.465 -1.679 2.310; H -3.018 -2.186 1.697; H -2.074 -0.962 1.755; O -0.836 4.221 -1.899; H -1.276 3.783 -1.132; H -0.881 3.554 -2.612; O -0.743 1.809 -3.564; H 0.103 1.793 -4.062; H -0.460 1.580 -2.652; O 2.697 1.895 -2.019; H 2.527 2.859 -1.855; H 2.516 1.745 -2.980; O 2.009 -2.955 -6.556; H 1.252 -3.061 -7.154; H 2.219 -3.859 -6.271; O -2.168 2.973 0.235; H -2.090 3.469 1.064; H -1.881 2.056 0.461"}, {"species": "[AsO₂(OH)]²⁻", "spin": "singlet", "coordination_number": 3, "shape": "trigonal pyramidal", "bonds_to_the_centre": [{"donor": "O", "B3LYP-D4_lengths_Å": [1.737, 1.741], "ωB97M-V_bond_orders": [1.01, 1.0]}, {"donor": "OH", "B3LYP-D4_lengths_Å": [1.961], "ωB97M-V_bond_orders": [0.56]}], "ωB97M-V_charges_e": {"As": 1.13, "OH": -0.61, "O, on average": -1.26}, "most_positive_proton": {"on": "O", "ωB97M-V_charge_e": 0.37, "B3LYP-D4_bond_length_Å": 0.971}, "ωB97M-V_levels_eV": {"highest filled": -7.696, "lowest empty": 1.669}, "ωB97M-V_dipole_D": 8.07, "ωB97M-V_SMD_solvation_energy_kJ_per_mol": -1030.5, "CCSD_T1_diagnostic": 0.0233, "B3LYP-D4_zero_point_energy_kJ_per_mol": 44.6, "symmetry_number": 1, "searched": {"relaxations by the learned potential": 264, "constitutions ranked by DFT": 7, "forms that DFT began to relax": 8}, "B3LYP-D4_harmonic_wavenumbers_cm⁻¹": "177 256 287 336 386 671 730 847 3769", "B3LYP-D4_atoms_Å": "As 0.000 0.000 0.000; O -0.494 1.811 -0.567; O 0.590 -0.601 -1.524; O -1.637 -0.571 0.092; H 0.327 2.320 -0.657", "its_clusters_with_outer_waters": [{"hydrogen_bonds_given_to_the_outer_waters": 1, "hydrogen_bonds_taken_from_them": 8, "ωB97M-V_charge_on_them_e": -0.81, "B3LYP-D4_bonds_to_the_centre_Å": {"O": [1.752, 1.765], "OH": [1.913]}, "ωB97M-V_chemical_potential_less_that_with_no_outer_waters_kJ_per_mol": -67.5}, {"hydrogen_bonds_given_to_the_outer_waters": 1, "hydrogen_bonds_taken_from_them": 8, "ωB97M-V_charge_on_them_e": -0.83, "B3LYP-D4_bonds_to_the_centre_Å": {"O": [1.756, 1.756], "OH": [1.911]}, "ωB97M-V_chemical_potential_less_that_with_no_outer_waters_kJ_per_mol": -68.2}, {"hydrogen_bonds_given_to_the_outer_waters": 1, "hydrogen_bonds_taken_from_them": 8, "ωB97M-V_charge_on_them_e": -0.79, "B3LYP-D4_bonds_to_the_centre_Å": {"O": [1.753, 1.775], "OH": [1.895]}, "ωB97M-V_chemical_potential_less_that_with_no_outer_waters_kJ_per_mol": -70.3}], "the_first_cluster's_B3LYP-D4_atoms_Å": "As 0.000 0.000 0.000; O -0.013 1.906 -0.170; O 0.603 -0.388 -1.612; O -1.732 -0.192 -0.184; H 0.925 2.207 -0.120; O -2.357 -2.766 -0.638; H -1.742 -2.935 -1.377; H -2.156 -1.812 -0.418; O -2.943 0.840 -2.275; H -2.385 1.623 -2.474; H -2.484 0.441 -1.469; O 3.215 0.220 -1.562; H 2.253 -0.065 -1.586; H 3.394 0.531 -2.476; O -2.477 -1.177 -4.068; H -2.666 -0.433 -3.438; H -1.781 -1.707 -3.614; O 2.740 2.515 -0.158; H 2.945 3.259 -0.745; H 2.979 1.704 -0.681; O -0.841 0.022 -5.855; H -1.489 -0.449 -5.263; H -0.380 -0.684 -6.334; O 0.661 1.125 -3.795; H 0.160 0.685 -4.521; H 0.582 0.535 -2.983; O -3.286 0.656 1.744; H -2.693 0.305 1.002; H -4.153 0.787 1.333; O 3.331 1.241 -4.196; H 2.338 1.202 -4.145; H 3.575 0.581 -4.862; O -1.702 2.988 1.727; H -2.335 2.241 1.812; H -1.056 2.653 1.059; O -0.444 -2.496 -2.729; H 0.008 -1.699 -2.288; H 0.246 -2.966 -3.218; O -1.017 2.918 -2.502; H -0.436 2.404 -3.107; H -0.693 2.620 -1.613"}], "run_times": ["a search by a learned potential (OrbMol-v2, with a cheap continuum), with single points by B3LYP-D4 in C-PCM water in PySCF, 3 runs (3 to 11 atoms): 18 to 92 s each on 8 vCPUs (AMD EPYC).", "relaxation of the likeliest forms by B3LYP-D4 in C-PCM water, in PySCF, 4 runs (3 to 11 atoms): 17 to 316 s each on 4 vCPUs (AMD EPYC, Intel Xeon).", "a search by a learned potential (OrbMol-v2, with a cheap continuum), with single points and forces by B3LYP-D4 in C-PCM water in PySCF, 2 runs (11 to 14 atoms): 61 to 115 s each on 8 vCPUs (AMD EPYC).", "relaxation of the likeliest forms by B3LYP-D4 in C-PCM water, in PySCF (14 atoms): 132 s on 8 vCPUs (Intel Xeon).", "vibrations by B3LYP-D4 in C-PCM water, in PySCF, 5 runs (2 to 11 atoms): 5 to 293 s each on 4 vCPUs (AMD EPYC).", "def2-TZVPD single points in PySCF, in four functionals in SMD water, and in ωB97M-V also in C-PCM and a vacuum, 7 runs (2 to 11 atoms): 5 to 220 s each on 4 vCPUs (AMD EPYC).", "a search for forms with more bound waters by a learned potential (OrbMol-v2, with a cheap continuum), with single points by B3LYP-D4 in C-PCM water in PySCF, 2 runs (8 to 14 atoms): 21 to 34 s each on 8 vCPUs (AMD EPYC).", "a search of outer waters by a learned potential (OrbMol-v2, with a cheap continuum), 7 runs (41 to 47 atoms): 619 to 933 s each on 32 vCPUs (AMD EPYC).", "relaxation with outer waters by B3LYP-D4 in C-PCM water, in PySCF, 7 runs (41 to 47 atoms): 483 to 751 s each on 16 vCPUs (AMD EPYC, Intel Xeon).", "def2-TZVPD single points in PySCF, in three functionals in SMD water, 7 runs (41 to 47 atoms): 555 to 870 s each on 16 vCPUs (AMD EPYC, Intel Xeon).", "vibrations with outer waters by B3LYP-D4 in C-PCM water, in PySCF, 5 runs (41 to 44 atoms): 1,367 to 1,891 s each on 32 vCPUs (AMD EPYC).", "relaxation by B3LYP-D4 in C-PCM water, in PySCF (2 atoms): 17 s on 4 vCPUs (AMD EPYC)."]}